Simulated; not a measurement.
{"film": "amorphous Ga–Zn oxide (Ga:Zn = 1:1)", "defect": "an oxygen vacancy", "method": "Plane-wave PAW DFT in VASP 6.6.1, with the potentials In_d, Ga_d_GW, Zn, O and H, at 450 eV, in a periodic amorphous cell of about 72 metal atoms, made self-consistent at the one k-point (¼, ¼, ¼). Each run begins with a rough one in PBEsol, which in a charged cell gives a BRMIX warning, as it starts from neutral atoms. Every run is a single point at a structure that r²SCAN relaxed in our DFT code, in a cell that a learned potential had quenched. A defect's structure is a minimum from a search about one site. It needn't be the lowest there, nor its charge the stable one. The cell has one defect for about 100 O, and a uniform background cancels any charge. Its O are matched to the perfect film's by the least movement, which also names any vacant site, and a distance from the defect is from the nearest of that site and its H. r²SCAN and LAK are meta-GGAs, and HSE06 is a screened hybrid. A shift is a core electron's binding energy, as XPS sees it, less its element's mean in the perfect cell. An initial-state shift has no hole, and is that of the depth of r²SCAN's 1s level, for the metals too. A shift with the hole comes from the cost in total energy of taking an electron from one atom's O 1s, In 3d, Ga 2p or Zn 2p shell and out of the cell, while the valence electrons relax, without spin, and the atoms and the other core electrons are held. That cost less the 1s level's depth is set against its mean over eight O, or two atoms of that metal, drawn at random from the perfect cell, and the difference is added to the initial-state shift. A defect's cell is aligned with the perfect one on the levels of the half of the atoms that lie furthest from the defect. The atoms described are any hydroxyl's O, the nearest metal to any H on metal and, where electrons are trapped, the nearby metal or pair of metals whose spheres gain most s electrons in r²SCAN. Beside an H, those must also match the metals that hold the electrons in our DFT code. If that leaves no O or no metal, the most changed one is added, which is that within 4 Å whose 1s level the defect moves most, up or down. In, Ga and Zn count as bonded to O within 2.65, 2.35 and 2.5 Å, and to H within 2.45, 2.2 and 2.25, and H to O within 1.3.", "film's_making": "The film is modelled by 8 cubic, periodic and stoichiometric cells of 162 atoms, with no surface and no hydrogen of their own. A learned potential cooled each from a melt, at 10 K/ps from 1,900 to 700 K, at no pressure. r²SCAN relaxed the cells to zero pressure, though a cube keeps a shear stress of about 1 GPa, and aged them: it put a vacancy (neutral, and +2) or a proton at each O, or a hydride beside each metal atom, relaxed, undid that and relaxed again, and kept any form that was over 0.04 eV lower with no O–O or metal–metal bond. A wider search can still find lower ones. A sputtered or ALD film isn't made so, and its structure may differ.", "known_errors": "An initial-state shift can have the wrong sign beside a defect: in our first 450 or so defects, r²SCAN's hole added 0.4 to 1.0 eV at a hydroxyl, and took 0.3 to 1.0 eV from a metal with trapped electrons, 0.2 ± 0.1 from a hydride's metal and 0.1 ± 0.2 from an O beside a vacancy. Beside a charged defect that was alone, with no free carriers, the shifts would be roughly 0.2 eV higher for each positive charge and lower for each negative one, which can be 100% of them, and that isn't added. The few drawn atoms leave the zero of the shifts with a hole unsure by about 0.04 eV, or 8% of a shift of 0.5 eV. In five defects' cells, a cutoff of 600 eV or four k-points moved r²SCAN's shifts by at most 0.01 eV, or 2% of their mean size. Between gases, such shifts were within about 5% of those of PySCF with all electrons, though each metal had only two or three gases. No larger cell was tried, and no second code has repeated a film.", "lab_check": "Against hydroxyls' measured O 1s shifts in eight crystalline hydroxides and oxyhydroxides, r²SCAN's were 14% (0.16 eV) off on average, mostly too small, which passes our bar of 25%. LAK's and HSE06's were 12% off. In amorphous InGaZnO₄, ZnGa₂O₄ and ZnAl₂O₄, seven separations of O 1s from a metal's line, less the same in that metal's own oxide, were 92% (0.23 eV) off in r²SCAN, which misses that bar, though the sources themselves scatter by 0.1 to 0.3 eV. The shifts of metal–metal bonds in GaSe and InSe had the right sign and were 33% too small, but are too few for a test. No shift at a vacancy or a hydride was checked.", "series": "XPS shifts: oxygen vacancies in amorphous Ga–Zn oxide (Ga:Zn = 1:1)", "cell": {"name": "cell 7, site 87", "atoms_with_no_defect": "Ga36 Zn36 O90", "side_Å": 12.69, "film's_density_g/cm³": 5.17}, "charge": "0", "metals_about_the_vacant_site_in_the_perfect_film": "GaZn2", "atoms_within_4_Å_of_the_defect_or_described_below,_by_their_numbers_in_this_cell,_xyz_in_Å": "the vacant site: 0.00 0.00 0.00; Ga 22: -0.12 -0.07 -1.44; Zn 44: -1.07 0.96 0.54; Zn 51: 0.42 -1.05 1.42; O 119: 1.50 0.14 -2.32; O 103: 0.19 -2.75 0.43; O 98: 2.31 -1.38 0.94; O 132: -0.12 -1.83 -2.22; O 100: -1.42 0.89 -2.47; O 102: -3.01 0.50 -0.01; O 139: -0.85 3.04 0.32; O 121: -1.48 1.53 2.36; O 127: 1.99 0.76 2.45; Ga 4: -0.90 -2.96 -1.02; O 114: -0.76 -1.24 2.93; Ga 35: 3.20 0.19 1.12; Ga 17: 1.99 -2.88 -0.06; Ga 13: 2.67 1.55 -1.99; O 145: 1.46 2.95 -1.76; Ga 11: -3.19 0.80 -1.87; O 125: 3.53 1.35 -0.33; O 116: -2.65 -2.69 -0.64; Ga 3: 1.70 -1.58 -3.12; Zn 54: 0.92 3.82 -0.10; Ga 15: -1.19 0.41 3.77", "atoms": [{"line": "O 1s of atom 100", "is": "the most changed O within 4 Å", "neighbours_(and_how_many_O_each_metal_has)": "Ga at 1.87 Å (4 O), Ga at 1.89 Å (4 O), Ga at 1.91 Å (3 O)", "from_the_defect_Å": 2.98, "in_the_perfect_film": "Ga at 1.85 Å (4 O), Ga at 1.88 Å (4 O), Ga at 1.91 Å (4 O)", "moved_from_there_Å": 0.02, "initial-state_shift_in_r²SCAN_eV": 0.42, "of_which_the_change_from_the_perfect_film_eV": -0.36, "shift_with_the_hole_eV": {"r²SCAN": 0.46, "LAK": 0.48, "HSE06": 0.49}}, {"line": "Ga 2p of atom 22", "is": "a metal with a share of the trapped electrons", "neighbours": "O at 1.86, 1.91 and 1.93 Å; nearest metal Zn at 2.43 Å", "from_the_defect_Å": 1.45, "in_the_perfect_film": "O at 1.80, 1.83, 1.85 and 1.88 Å; nearest metal Ga at 2.82 Å", "moved_from_there_Å": 0.36, "s_electrons_gained_in_r²SCAN": 0.09, "initial-state_shift_in_r²SCAN_eV": 0.45, "of_which_the_change_from_the_perfect_film_eV": 0.27, "shift_with_the_hole_eV": {"r²SCAN": -0.01, "LAK": 0.0, "HSE06": -0.02}}, {"line": "Zn 2p of atom 44", "is": "a metal with a share of the trapped electrons", "neighbours": "O at 1.95, 2.07 and 2.10 Å; nearest metal Ga at 2.43 Å", "from_the_defect_Å": 1.54, "in_the_perfect_film": "O at 1.85, 1.92, 1.99 and 2.03 Å; nearest metal Ga at 2.81 Å", "moved_from_there_Å": 0.32, "s_electrons_gained_in_r²SCAN": 0.07, "initial-state_shift_in_r²SCAN_eV": 1.29, "of_which_the_change_from_the_perfect_film_eV": 1.26, "shift_with_the_hole_eV": {"r²SCAN": 0.48, "LAK": 0.44, "HSE06": 0.44}}], "other_atoms_within_4_Å": {"columns": "the atom (and its neighbours), its distance from the defect in Å, its initial-state shift in r²SCAN, and the change in that from the perfect film, in eV", "rows": ["Zn 51 (3 O, was 4 O) 1.81 0.61 0.84", "O 119 (Ga3) 2.76 0.12 -0.09", "O 103 (Ga2Zn) 2.79 -0.40 -0.05", "O 98 (Ga2Zn) 2.85 -0.18 0.11", "O 132 (Ga3) 2.88 0.11 -0.20", "O 102 (Ga2Zn2) 3.05 0.49 -0.14", "O 139 (GaZn3) 3.17 0.44 -0.04", "O 121 (Ga2Zn) 3.18 0.21 0.10", "O 127 (Ga2Zn) 3.25 0.07 0.08", "Ga 4 (4 O) 3.26 0.00 -0.06", "O 114 (Ga2Zn) 3.27 0.13 0.00", "Ga 35 (4 O) 3.40 0.12 0.02", "Ga 17 (4 O) 3.50 0.02 0.00", "Ga 13 (4 O) 3.67 -0.13 -0.09", "O 145 (Ga2Zn) 3.74 0.01 -0.07", "Ga 11 (4 O) 3.78 0.27 -0.16", "O 125 (Ga2Zn) 3.80 0.23 -0.02", "O 116 (GaZn2) 3.83 -0.04 -0.02", "Ga 3 (5 O) 3.89 -0.01 -0.11", "Zn 54 (4 O) 3.93 0.10 -0.01", "Ga 15 (4 O) 3.97 0.02 -0.01"]}, "initial-state_shifts_in_r²SCAN_of_the_cell's_89_O": {"mean_change_from_the_perfect_film_of_the_13_within_4_Å_eV": -0.05, "greatest_eV": {"here": 0.7, "at_the_same_sites_in_the_perfect_film": 0.78}, "number_over_+0.8_eV": {"here": 0, "at_the_same_sites_in_the_perfect_film": 0}}, "mean_seconds_for_one_hole_on_16_vCPUs,_with_the_last_two_starting_from_r²SCAN's_orbitals": {"the start in PBEsol": 257, "r²SCAN": 362, "LAK": 412, "HSE06": 2966}, "run_times": ["r²SCAN ground state, with core levels and field gradients, in VASP, 2 runs (161 to 162 atoms): 580 to 645 s each on 16 vCPUs (AMD EPYC, Intel Xeon).", "single points with a core hole in r²SCAN, then LAK, then HSE06, in VASP, 3 runs (161 atoms): 3,310 to 4,462 s each on 16 vCPUs (AMD EPYC, Intel Xeon).", "LAK ground state, with core levels and field gradients, in VASP (161 atoms): 828 s on 16 vCPUs (AMD EPYC).", "HSE06 ground state, with core levels and field gradients, in VASP (161 atoms): 1,938 s on 16 vCPUs (Intel Xeon)."]}